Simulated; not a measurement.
{"material": "amorphous Y₀.₇Ga₀.₃O₁.₅ on Ge", "family": "amorphous insulators on silicon, germanium and other cubic channels", "design": {"channel": "Ge", "host": "Y", "guest": "Ga", "share": 0.3, "nitrogen": 0}, "what": "one periodic stack of amorphous Y₀.₇Ga₀.₃O₁.₅ and Ge(001), with two interfaces", "formula": "Ga15Y35Ge88O91", "method": "A stack is periodic, with two abrupt interfaces on Ge(001), and has no native oxide, interlayer, hydrogen or fixed charge. The insulator has just enough extra anions to take the electrons of the faces' cut bonds. The insulator was melted and quenched between the faces by the learned potential PET-MAD, with every mass set to 25 u, under restraints that keep the channel whole, its back bonds free of anions, the anions apart and the film unpolarised. Then r²SCAN relaxed it for up to about eight steps at one k-point, with the channel's inner planes held, and lined up the two sides by the potentials at their atoms. The insulator's edges are medians over 6 cells of the glass alone, which PET-MAD quenched and r²SCAN relaxed. They are from PBE0 with 1/ε∞ of exact exchange, in one snapshot of PET-MAD's zero-point and 300 K vibrations. The channel's edges are HSE06's at r²SCAN's lattice, with the valence edge raised as spin–orbit coupling raises r²SCAN's. The code is our DFT code, but for the channel's lattice and spin–orbit shift and the glass's ε∞, which are VASP's.", "check_against_measurements": {"summary": "This method failed its check, against internal photoemission from one group on 12 channels and photoemission from seven groups on silicon. Between channels, a change in the insulator's conduction edge over the channel's valence edge was 0.68 eV off (root mean square), where 0.5 was allowed and predicting no change gives 0.70. A change of insulator was 0.69 eV off for electrons, against 0.64, and 0.87 for holes, against 0.92. Without silica, both were about twice as far off as predicting no change. Against internal photoemission, the conduction edges of insulators other than silica lay 0.5 eV too low on silicon, on average, and 0.5 eV too high on germanium. Barriers for holes were 0.7 eV too high on average, and Al₂O₃'s and HfO₂'s on silicon 0.9 to 2.3 eV too high. Nine of the alloy channels weren't compared, SiGe among them. The channel's gap, which the barrier for electrons subtracts, is unchecked, as are the density, the permittivity and the bonds.", "properties": {}}, "caveats": ["The potential feels no long-range field, and it sets where the ions near the interface end up, and so the interface's dipole. Melting eight pairs again in r²SCAN moved their mean barriers by up to 0.7 eV, and the standard errors leave that out.", "A stack has a gap if r²SCAN gives it over 0.3 eV at its one k-point. The others are averaged in, and the mean is unsound if they are the majority.", "By our own rule, a cell is partly crystallised if its cations' strongest Bragg peak is over half a perfect crystal's. Glassy ones have 0.15 to 0.4 of it, and some lie between.", "The hybrid's gaps of these glasses can miss those of real films by about 2 eV either way. Silica's is 9.9 eV against a measured 8.9 (Afanas'ev and Stesmans, 2000)."], "this_stack": {"electron_barrier_ev": 1.839, "hole_barrier_ev": 3.075, "r2scan_gap_at_one_k_point_ev": 0.708}, "mean_of_all_stacks": {"electron_barrier_ev": 1.991, "hole_barrier_ev": 2.923, "percent_with_a_gap": 100.0}, "partly_crystallised": false, "strongest_bragg_peak_of_the_cations": 0.193, "mean_atom_of_the_channel_faces": {"bonds_to_insulator_anions": 2.125, "bonds_to_insulator_cations": 0.0, "bonds_along_the_face": 0.0, "share_with_under_four_bonds": 0.0}, "largest_force_left_ev_angstrom": 0.098, "quench_ps": 13.8, "structure_from_learned_potential": {"lattice_angstrom": [[11.361, 0.0, 0.0], [0.0, 11.361, 0.0], [0.0, 0.0, 31.998]], "sites_fractional": [["Ge", 0.0396, 0.0084, 0.4562], ["Ge", 0.2422, 0.2237, 0.4451], ["Ge", 0.0333, 0.5218, 0.4451], ["Ge", 0.2551, 0.7447, 0.4421], ["Ge", 0.5403, 0.0075, 0.4603], ["Ge", 0.7481, 0.2341, 0.4452], ["Ge", 0.5233, 0.5304, 0.4443], ["Ge", 0.7507, 0.7338, 0.4379], ["Ge", 0.1332, 0.3673, 0.4017], ["Ge", 0.3903, 0.1119, 0.404], ["Ge", 0.1325, 0.8811, 0.4014], ["Ge", 0.3829, 0.6271, 0.3971], ["Ge", 0.6265, 0.373, 0.4027], ["Ge", 0.893, 0.1182, 0.4055], ["Ge", 0.6289, 0.8809, 0.4012], ["Ge", 0.8895, 0.6188, 0.3971], ["Ge", 0.001, 0.2508, 0.3571], ["Ge", 0.2566, 0.0051, 0.3562], ["Ge", 0.0054, 0.7563, 0.3556], ["Ge", 0.2519, 0.4989, 0.3562], ["Ge", 0.498, 0.25, 0.3574], ["Ge", 0.7568, 0.0044, 0.3578], ["Ge", 0.5048, 0.7573, 0.3551], ["Ge", 0.7517, 0.4969, 0.3562], ["Ge", 0.125, 0.125, 0.3107], ["Ge", 0.375, 0.375, 0.3107], ["Ge", 0.125, 0.625, 0.3107], ["Ge", 0.375, 0.875, 0.3107], ["Ge", 0.625, 0.125, 0.3107], ["Ge", 0.875, 0.375, 0.3107], ["Ge", 0.625, 0.625, 0.3107], ["Ge", 0.875, 0.875, 0.3107], ["Ge", 0.0, 0.0, 0.2663], ["Ge", 0.25, 0.25, 0.2663], ["Ge", 0.0, 0.5, 0.2663], ["Ge", 0.25, 0.75, 0.2663], ["Ge", 0.5, 0.0, 0.2663], ["Ge", 0.75, 0.25, 0.2663], ["Ge", 0.5, 0.5, 0.2663], ["Ge", 0.75, 0.75, 0.2663], ["Ge", 0.125, 0.375, 0.2219], ["Ge", 0.375, 0.125, 0.2219], ["Ge", 0.125, 0.875, 0.2219], ["Ge", 0.375, 0.625, 0.2219], ["Ge", 0.625, 0.375, 0.2219], ["Ge", 0.875, 0.125, 0.2219], ["Ge", 0.625, 0.875, 0.2219], ["Ge", 0.875, 0.625, 0.2219], ["Ge", 0.0, 0.25, 0.1775], ["Ge", 0.25, 0.0, 0.1775], ["Ge", 0.0, 0.75, 0.1775], ["Ge", 0.25, 0.5, 0.1775], ["Ge", 0.5, 0.25, 0.1775], ["Ge", 0.75, 0.0, 0.1775], ["Ge", 0.5, 0.75, 0.1775], ["Ge", 0.75, 0.5, 0.1775], ["Ge", 0.125, 0.125, 0.1331], ["Ge", 0.375, 0.375, 0.1331], ["Ge", 0.125, 0.625, 0.1331], ["Ge", 0.375, 0.875, 0.1331], ["Ge", 0.625, 0.125, 0.1331], ["Ge", 0.875, 0.375, 0.1331], ["Ge", 0.625, 0.625, 0.1331], ["Ge", 0.875, 0.875, 0.1331], ["Ge", 0.0005, 0.0042, 0.0881], ["Ge", 0.2483, 0.2533, 0.0847], ["Ge", 0.0025, 0.5, 0.0887], ["Ge", 0.2466, 0.752, 0.0883], ["Ge", 0.4971, 0.0073, 0.0866], ["Ge", 0.7494, 0.2477, 0.088], ["Ge", 0.4956, 0.507, 0.0885], ["Ge", 0.746, 0.7499, 0.0901], ["Ge", 0.125, 0.3862, 0.0401], ["Ge", 0.3801, 0.1362, 0.0367], ["Ge", 0.1223, 0.8784, 0.0435], ["Ge", 0.3617, 0.6234, 0.0429], ["Ge", 0.6253, 0.3808, 0.0467], ["Ge", 0.8772, 0.1258, 0.0426], ["Ge", 0.6226, 0.8734, 0.0464], ["Ge", 0.8766, 0.6297, 0.048], ["Ge", 0.9746, 0.2768, 0.9977], ["Ge", 0.2642, 0.9829, 0.9977], ["Ge", 0.9806, 0.7621, 0.0012], ["Ge", 0.2543, 0.497, 0.9867], ["Ge", 0.4998, 0.2927, 0.9929], ["Ge", 0.7649, 0.9765, 0.0027], ["Ge", 0.4818, 0.7662, 0.0012], ["Ge", 0.7662, 0.4938, 0.0043], ["Y", 0.1858, 0.7535, 0.6149], ["Y", 0.2844, 0.5372, 0.8285], ["O", 0.8859, 0.5035, 0.8766], ["O", 0.3971, 0.1343, 0.7229], ["Y", 0.7659, 0.3926, 0.9108], ["Y", 0.9613, 0.9569, 0.5748], ["O", 0.6798, 0.9086, 0.8974], ["O", 0.4491, 0.9548, 0.7954], ["O", 0.221, 0.1117, 0.7976], ["Y", 0.1509, 0.2445, 0.5911], ["O", 0.1831, 0.1857, 0.8838], ["O", 0.331, 0.8696, 0.5986], ["O", 0.002, 0.6489, 0.7815], ["O", 0.9048, 0.1128, 0.8146], ["O", 0.8523, 0.8498, 0.9783], ["O", 0.0914, 0.3447, 0.6478], ["Y", 0.5763, 0.848, 0.8393], ["Y", 0.3905, 0.987, 0.5448], ["Y", 0.6698, 0.8591, 0.6977], ["O", 0.5411, 0.0627, 0.5847], ["O", 0.7161, 0.5717, 0.5527], ["O", 0.5359, 0.9363, 0.6544], ["O", 0.7716, 0.0048, 0.6584], ["Y", 0.4835, 0.5171, 0.9295], ["Ga", 0.8556, 0.4178, 0.7448], ["O", 0.6576, 0.0348, 0.7351], ["Ga", 0.6751, 0.3265, 0.6337], ["Y", 0.0499, 0.561, 0.9074], ["O", 0.9707, 0.0069, 0.9005], ["O", 0.1482, 0.6821, 0.5553], ["O", 0.3911, 0.4099, 0.984], ["O", 0.2375, 0.9076, 0.7403], ["O", 0.518, 0.7347, 0.704], ["Y", 0.1222, 0.2751, 0.8152], ["Y", 0.9989, 0.7249, 0.5121], ["O", 0.9421, 0.8544, 0.8231], ["O", 0.3748, 0.3885, 0.8893], ["O", 0.9162, 0.4927, 0.6988], ["O", 0.5674, 0.4433, 0.6268], ["O", 0.7613, 0.2807, 0.7395], ["O", 0.4508, 0.1184, 0.8922], ["Y", 0.5477, 0.4721, 0.559], ["Y", 0.5295, 0.2778, 0.8663], ["Y", 0.8571, 0.4232, 0.5411], ["Y", 0.2973, 0.7549, 0.9034], ["O", 0.7529, 0.785, 0.7562], ["O", 0.3241, 0.6416, 0.6437], ["O", 0.6842, 0.9988, 0.8176], ["O", 0.793, 0.0623, 0.5755], ["Ga", 0.2258, 0.3412, 0.901], ["O", 0.8087, 0.7702, 0.4875], ["O", 0.774, 0.2959, 0.4949], ["Ga", 0.359, 0.2885, 0.5323], ["Y", 0.0139, 0.0012, 0.6821], ["O", 0.5169, 0.2081, 0.8018], ["O", 0.3104, 0.6081, 0.9512], ["Y", 0.309, 0.6049, 0.529], ["Y", 0.4714, 0.7632, 0.6268], ["O", 0.6579, 0.8168, 0.5931], ["O", 0.5495, 0.7338, 0.9524], ["O", 0.4737, 0.6619, 0.5635], ["Y", 0.3847, 0.4605, 0.6582], ["O", 0.4562, 0.1014, 0.4943], ["O", 0.927, 0.7359, 0.8934], ["O", 0.1321, 0.4187, 0.8622], ["O", 0.9738, 0.3347, 0.7735], ["O", 0.7197, 0.2306, 0.8796], ["Y", 0.6327, 0.7421, 0.5267], ["Y", 0.8429, 0.9469, 0.775], ["O", 0.633, 0.6406, 0.4599], ["O", 0.3276, 0.4269, 0.5658], ["O", 0.2014, 0.0101, 0.9483], ["O", 0.163, 0.422, 0.9471], ["Ga", 0.8742, 0.1992, 0.599], ["O", 0.7281, 0.2986, 0.5792], ["O", 0.6852, 0.6863, 0.8582], ["Ga", 0.6661, 0.978, 0.6114], ["O", 0.0546, 0.6749, 0.9655], ["O", 0.2818, 0.3818, 0.7086], ["O", 0.9845, 0.8614, 0.7317], ["O", 0.2715, 0.3678, 0.7961], ["O", 0.0215, 0.9323, 0.5056], ["O", 0.4605, 0.519, 0.4939], ["O", 0.5006, 0.4785, 0.7994], ["Ga", 0.8809, 0.2023, 0.7693], ["O", 0.2691, 0.6878, 0.7836], ["O", 0.7805, 0.7192, 0.6714], ["Y", 0.5247, 0.9836, 0.9307], ["Y", 0.3148, 0.032, 0.8515], ["Y", 0.4494, 0.111, 0.6564], ["Ga", 0.9465, 0.4124, 0.6505], ["Y", 0.114, 0.8017, 0.7861], ["O", 0.4251, 0.8853, 0.8813], ["O", 0.3843, 0.8859, 0.9776], ["O", 0.5178, 0.2993, 0.5353], ["O", 0.6738, 0.1017, 0.4661], ["O", 0.5272, 0.7074, 0.7953], ["O", 0.2889, 0.1526, 0.5553], ["O", 0.3033, 0.2339, 0.6398], ["O", 0.6096, 0.4637, 0.8786], ["Y", 0.8042, 0.6688, 0.6076], ["Y", 0.4215, 0.333, 0.7565], ["O", 0.1418, 0.1212, 0.4703], ["O", 0.8346, 0.2833, 0.6506], ["O", 0.0039, 0.2148, 0.9489], ["O", 0.8873, 0.0933, 0.7252], ["O", 0.5039, 0.4568, 0.711], ["Y", 0.746, 0.7405, 0.9233], ["Y", 0.5947, 0.5867, 0.7462], ["O", 0.1461, 0.1303, 0.7069], ["O", 0.2788, 0.3244, 0.4844], ["O", 0.7146, 0.5531, 0.9558], ["O", 0.1743, 0.8911, 0.862], ["Ga", 0.1972, 0.2694, 0.6839], ["Ga", 0.261, 0.0673, 0.7444], ["Y", 0.3941, 0.7995, 0.7542], ["O", 0.9108, 0.776, 0.5682], ["O", 0.9037, 0.5042, 0.6063], ["Ga", 0.0884, 0.1011, 0.9218], ["O", 0.6788, 0.0506, 0.9663], ["O", 0.3165, 0.7806, 0.4907], ["O", 0.1418, 0.6363, 0.4629], ["O", 0.6145, 0.2063, 0.6657], ["Ga", 0.5573, 0.5822, 0.8402], ["O", 0.9629, 0.5273, 0.4952], ["O", 0.5735, 0.3261, 0.9456], ["Ga", 0.0153, 0.8659, 0.8752], ["Y", 0.6435, 0.1636, 0.5343], ["Y", 0.7951, 0.0637, 0.8715], ["O", 0.0125, 0.1098, 0.6164], ["Ga", 0.7404, 0.1406, 0.6978], ["O", 0.7789, 0.5433, 0.7685], ["Ga", 0.5645, 0.0678, 0.7814], ["Y", 0.864, 0.644, 0.8285], ["O", 0.425, 0.6281, 0.8727], ["O", 0.8634, 0.3833, 0.9787], ["Y", 0.8971, 0.6813, 0.7251], ["O", 0.9745, 0.2856, 0.564], ["O", 0.1713, 0.654, 0.8695], ["O", 0.0515, 0.8775, 0.6315], ["O", 0.5546, 0.9059, 0.5048]]}, "structure_after_r2scan": {"lattice_angstrom": [[11.361, 0.0, 0.0], [0.0, 11.361, 0.0], [0.0, 0.0, 31.998]], "sites_fractional": [["Ge", 0.0357, 0.0031, 0.4539], ["Ge", 0.2382, 0.219, 0.4436], ["Ge", 0.0294, 0.5156, 0.443], ["Ge", 0.2509, 0.7377, 0.441], ["Ge", 0.5338, 0.0013, 0.4575], ["Ge", 0.7423, 0.2282, 0.4437], ["Ge", 0.5192, 0.5243, 0.4424], ["Ge", 0.7478, 0.7263, 0.436], ["Ge", 0.1311, 0.3627, 0.4008], ["Ge", 0.388, 0.1076, 0.4038], ["Ge", 0.1311, 0.8758, 0.4007], ["Ge", 0.3801, 0.6228, 0.3962], ["Ge", 0.6226, 0.3674, 0.402], ["Ge", 0.8893, 0.1158, 0.405], ["Ge", 0.6287, 0.8762, 0.4011], ["Ge", 0.8871, 0.6137, 0.3957], ["Ge", 0.9985, 0.2481, 0.3561], ["Ge", 0.2544, 0.003, 0.3555], ["Ge", 0.003, 0.7532, 0.3548], ["Ge", 0.2489, 0.4964, 0.3552], ["Ge", 0.4942, 0.246, 0.3563], ["Ge", 0.7542, 0.0016, 0.3569], ["Ge", 0.503, 0.7548, 0.3547], ["Ge", 0.7478, 0.4928, 0.3553], ["Ge", 0.125, 0.125, 0.3107], ["Ge", 0.375, 0.375, 0.3107], ["Ge", 0.125, 0.625, 0.3107], ["Ge", 0.375, 0.875, 0.3107], ["Ge", 0.625, 0.125, 0.3107], ["Ge", 0.875, 0.375, 0.3107], ["Ge", 0.625, 0.625, 0.3107], ["Ge", 0.875, 0.875, 0.3107], ["Ge", 0.0, 0.0, 0.2663], ["Ge", 0.25, 0.25, 0.2663], ["Ge", 0.0, 0.5, 0.2663], ["Ge", 0.25, 0.75, 0.2663], ["Ge", 0.5, 0.0, 0.2663], ["Ge", 0.75, 0.25, 0.2663], ["Ge", 0.5, 0.5, 0.2663], ["Ge", 0.75, 0.75, 0.2663], ["Ge", 0.125, 0.375, 0.2219], ["Ge", 0.375, 0.125, 0.2219], ["Ge", 0.125, 0.875, 0.2219], ["Ge", 0.375, 0.625, 0.2219], ["Ge", 0.625, 0.375, 0.2219], ["Ge", 0.875, 0.125, 0.2219], ["Ge", 0.625, 0.875, 0.2219], ["Ge", 0.875, 0.625, 0.2219], ["Ge", 0.0, 0.25, 0.1775], ["Ge", 0.25, 0.0, 0.1775], ["Ge", 0.0, 0.75, 0.1775], ["Ge", 0.25, 0.5, 0.1775], ["Ge", 0.5, 0.25, 0.1775], ["Ge", 0.75, 0.0, 0.1775], ["Ge", 0.5, 0.75, 0.1775], ["Ge", 0.75, 0.5, 0.1775], ["Ge", 0.125, 0.125, 0.1331], ["Ge", 0.375, 0.375, 0.1331], ["Ge", 0.125, 0.625, 0.1331], ["Ge", 0.375, 0.875, 0.1331], ["Ge", 0.625, 0.125, 0.1331], ["Ge", 0.875, 0.375, 0.1331], ["Ge", 0.625, 0.625, 0.1331], ["Ge", 0.875, 0.875, 0.1331], ["Ge", 0.0008, 0.004, 0.0881], ["Ge", 0.2486, 0.2525, 0.0849], ["Ge", 0.0025, 0.4988, 0.0887], ["Ge", 0.2478, 0.7506, 0.0884], ["Ge", 0.4978, 0.0062, 0.0869], ["Ge", 0.7506, 0.2461, 0.0883], ["Ge", 0.496, 0.5062, 0.0886], ["Ge", 0.7465, 0.749, 0.0901], ["Ge", 0.1237, 0.3833, 0.0396], ["Ge", 0.3803, 0.1335, 0.0365], ["Ge", 0.1215, 0.8757, 0.0436], ["Ge", 0.362, 0.6214, 0.0422], ["Ge", 0.6267, 0.3796, 0.0469], ["Ge", 0.8756, 0.1228, 0.0417], ["Ge", 0.6228, 0.873, 0.0463], ["Ge", 0.8766, 0.6283, 0.0473], ["Ge", 0.9739, 0.2731, 0.9971], ["Ge", 0.2632, 0.9804, 0.9983], ["Ge", 0.9812, 0.7602, 0.0005], ["Ge", 0.2545, 0.4934, 0.9872], ["Ge", 0.5002, 0.2914, 0.9939], ["Ge", 0.7642, 0.9733, 0.0016], ["Ge", 0.4816, 0.7657, 0.0015], ["Ge", 0.7663, 0.491, 0.0037], ["Y", 0.1787, 0.7433, 0.613], ["Y", 0.2803, 0.5257, 0.829], ["O", 0.8814, 0.496, 0.8768], ["O", 0.3874, 0.124, 0.7217], ["Y", 0.7609, 0.3844, 0.9106], ["Y", 0.9524, 0.9464, 0.5723], ["O", 0.6771, 0.8992, 0.8956], ["O", 0.4451, 0.9441, 0.7954], ["O", 0.2154, 0.1028, 0.7972], ["Y", 0.1426, 0.232, 0.5898], ["O", 0.1814, 0.1768, 0.8836], ["O", 0.3245, 0.8582, 0.5965], ["O", 0.9953, 0.6391, 0.7802], ["O", 0.8992, 0.1051, 0.8136], ["O", 0.8516, 0.8455, 0.9782], ["O", 0.0831, 0.3334, 0.6467], ["Y", 0.5724, 0.8385, 0.839], ["Y", 0.3845, 0.9769, 0.5424], ["Y", 0.6618, 0.8495, 0.6967], ["O", 0.5343, 0.0516, 0.5826], ["O", 0.7104, 0.5624, 0.5512], ["O", 0.5279, 0.9256, 0.6526], ["O", 0.763, 0.996, 0.6568], ["Y", 0.4783, 0.5069, 0.9285], ["Ga", 0.8497, 0.4095, 0.7441], ["O", 0.6477, 0.0262, 0.7335], ["Ga", 0.6667, 0.3156, 0.6319], ["Y", 0.0458, 0.5529, 0.9077], ["O", 0.9676, 0.0013, 0.8993], ["O", 0.1424, 0.6734, 0.5533], ["O", 0.3885, 0.4025, 0.9832], ["O", 0.2332, 0.8963, 0.7408], ["O", 0.5115, 0.7249, 0.7037], ["Y", 0.1149, 0.2653, 0.8153], ["Y", 0.9931, 0.7159, 0.5098], ["O", 0.942, 0.8467, 0.8218], ["O", 0.3693, 0.3801, 0.888], ["O", 0.9081, 0.4835, 0.6974], ["O", 0.5594, 0.4333, 0.6255], ["O", 0.7548, 0.2721, 0.7382], ["O", 0.4514, 0.1082, 0.891], ["Y", 0.5414, 0.4634, 0.5575], ["Y", 0.5257, 0.2691, 0.8651], ["Y", 0.8514, 0.4143, 0.5394], ["Y", 0.2932, 0.7468, 0.9029], ["O", 0.7478, 0.7782, 0.7548], ["O", 0.3175, 0.6314, 0.6415], ["O", 0.6806, 0.9899, 0.8165], ["O", 0.7851, 0.0526, 0.5735], ["Ga", 0.2206, 0.3329, 0.9015], ["O", 0.8031, 0.7614, 0.4861], ["O", 0.7653, 0.2897, 0.4936], ["Ga", 0.3522, 0.279, 0.5315], ["Y", 0.0029, 0.9909, 0.6796], ["O", 0.5087, 0.1979, 0.8009], ["O", 0.3114, 0.6028, 0.9507], ["Y", 0.3035, 0.595, 0.5276], ["Y", 0.4643, 0.7528, 0.6247], ["O", 0.652, 0.8078, 0.5912], ["O", 0.5496, 0.7378, 0.9525], ["O", 0.4683, 0.6525, 0.5618], ["Y", 0.3771, 0.4503, 0.657], ["O", 0.4518, 0.0941, 0.4932], ["O", 0.9229, 0.729, 0.8918], ["O", 0.1256, 0.4078, 0.8626], ["O", 0.9675, 0.3251, 0.7725], ["O", 0.7154, 0.2237, 0.8784], ["Y", 0.6271, 0.7343, 0.5244], ["Y", 0.8399, 0.9379, 0.7743], ["O", 0.6276, 0.6353, 0.4574], ["O", 0.3223, 0.4191, 0.5646], ["O", 0.1986, 0.0064, 0.949], ["O", 0.1629, 0.4185, 0.9473], ["Ga", 0.8657, 0.1894, 0.5971], ["O", 0.7208, 0.2889, 0.5777], ["O", 0.6816, 0.676, 0.8578], ["Ga", 0.6579, 0.9687, 0.6098], ["O", 0.0538, 0.677, 0.9632], ["O", 0.2749, 0.3691, 0.7068], ["O", 0.9787, 0.8513, 0.7299], ["O", 0.2624, 0.3592, 0.795], ["O", 0.0135, 0.9255, 0.503], ["O", 0.4568, 0.512, 0.4921], ["O", 0.4929, 0.4683, 0.799], ["Ga", 0.8739, 0.1932, 0.7679], ["O", 0.2653, 0.677, 0.7842], ["O", 0.7723, 0.7099, 0.67], ["Y", 0.5231, 0.9733, 0.9306], ["Y", 0.3122, 0.0239, 0.8514], ["Y", 0.4407, 0.0998, 0.6557], ["Ga", 0.9378, 0.4013, 0.6494], ["Y", 0.1088, 0.7897, 0.7848], ["O", 0.4213, 0.8766, 0.8811], ["O", 0.3819, 0.8824, 0.978], ["O", 0.5104, 0.2898, 0.5352], ["O", 0.6674, 0.0959, 0.4635], ["O", 0.525, 0.6969, 0.7947], ["O", 0.2818, 0.1423, 0.5539], ["O", 0.2935, 0.2201, 0.6384], ["O", 0.6054, 0.4539, 0.8778], ["Y", 0.7972, 0.6593, 0.606], ["Y", 0.4121, 0.3228, 0.7559], ["O", 0.137, 0.1158, 0.4679], ["O", 0.8261, 0.2721, 0.649], ["O", 0.0032, 0.2118, 0.9479], ["O", 0.8784, 0.083, 0.7239], ["O", 0.4948, 0.447, 0.7103], ["Y", 0.7435, 0.7339, 0.923], ["Y", 0.5876, 0.5754, 0.7451], ["O", 0.1376, 0.1166, 0.7054], ["O", 0.2723, 0.3177, 0.4838], ["O", 0.7108, 0.5476, 0.9554], ["O", 0.1717, 0.8825, 0.863], ["Ga", 0.1889, 0.2568, 0.6827], ["Ga", 0.2522, 0.0566, 0.7439], ["Y", 0.3896, 0.7886, 0.7546], ["O", 0.9041, 0.7649, 0.566], ["O", 0.897, 0.4942, 0.6053], ["Ga", 0.0853, 0.0939, 0.9217], ["O", 0.6836, 0.0421, 0.9624], ["O", 0.3089, 0.7731, 0.4901], ["O", 0.1366, 0.6297, 0.4608], ["O", 0.6056, 0.1961, 0.6642], ["Ga", 0.5532, 0.5728, 0.8394], ["O", 0.9589, 0.5177, 0.4932], ["O", 0.5712, 0.3187, 0.9457], ["Ga", 0.0122, 0.8593, 0.8746], ["Y", 0.6352, 0.1539, 0.5321], ["Y", 0.7899, 0.0561, 0.8712], ["O", 0.0032, 0.0983, 0.6147], ["Ga", 0.7316, 0.1313, 0.6966], ["O", 0.7723, 0.5348, 0.7676], ["Ga", 0.5593, 0.0579, 0.781], ["Y", 0.8603, 0.6346, 0.8287], ["O", 0.4221, 0.62, 0.8721], ["O", 0.8635, 0.3812, 0.9779], ["Y", 0.8886, 0.6728, 0.7242], ["O", 0.9672, 0.2752, 0.5624], ["O", 0.1676, 0.643, 0.8694], ["O", 0.0428, 0.8664, 0.6293], ["O", 0.5477, 0.8973, 0.5018]]}, "definitions": "The barrier for holes is the channel's valence edge less the insulator's, and that for electrons is the insulator's conduction edge less the channel's. By our own rule, the glass's valence edge passes over one filled level for every 20 anions, which in oxides usually puts it 0.2 to 0.7 eV under the highest, and with nitrogen can put it further. Its conduction edge passes over up to as many empty levels that are spread over fewer than ten atoms.", "run_times": ["r²SCAN and HSE06 on the channel's crystal in our DFT code (8 atoms): 44 s on 16 vCPUs (Intel Xeon).", "melt, quench and vibrations of the glass with PET-MAD, 6 runs (100 atoms): 1,458 to 2,044 s each on 4 vCPUs (AMD EPYC).", "r²SCAN relaxation of the glass in our DFT code, 6 runs (100 atoms): 153 to 437 s each on 16 vCPUs (AMD EPYC, Intel Xeon).", "levels of the glass in our DFT code, once with HSE06 and twice with dielectric-dependent PBE0, 6 runs (100 atoms): 248 to 917 s each on 16 vCPUs (AMD EPYC, Intel Xeon).", "melt and quench of the insulator on the channel with PET-MAD, 10 runs (229 atoms): 571 to 1,191 s each on 16 vCPUs (AMD EPYC, Intel Xeon).", "r²SCAN relaxation of the stack in our DFT code, 10 runs (229 atoms): 255 to 550 s each on 16 vCPUs (AMD EPYC, Intel Xeon)."]}